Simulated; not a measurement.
{"material": "amorphous Ba₀.₆Ti₀.₄O₁.₄ on GaN", "family": "amorphous insulators on GaN and silicon carbide", "design": {"channel": "GaN", "host": "Ba", "guest": "Ti", "share": 0.4, "nitrogen": 0}, "what": "one periodic stack of amorphous Ba₀.₆Ti₀.₄O₁.₄ and GaN(0001), with two interfaces", "formula": "Ba25Ga120Ti17H18N120O68", "method": "Quenched from the melt with the learned potential PET-MAD, and partly relaxed in r²SCAN with the channel's inner planes held. The barriers use this stack's line-up, HSE06 edges for the channel, and dielectric-dependent PBE0 edges for the vibrating glass. The channel is two mirrored halves, whose backs are capped with hydrogen and face each other across a gap.", "check_against_measurements": {"summary": "Barriers for holes were compared with 18 photoemission values from three groups, mostly of simple oxides on GaN. A change of insulator within one group's values was 0.63 eV off, against 1.03 eV for predicting no change, but among the metal oxides alone it was hardly better than predicting no change. Barriers for electrons failed the same check (1.6 eV off, no better than no change), and oxynitrides, the interface's own dipole and the other properties are unchecked.", "properties": {"barrier for holes": {"bar": "missed, with an error in a change of 0.63 eV, where 0.5 was allowed and predicting no change gives 1.03", "least_change_taken_as_resolved": "0.65 eV"}}, "failed": {"barrier for electrons": "an error in a change of 1.63 eV, against a bar of 0.50 and 1.60 for predicting no change"}}, "known_limit": "Against 12 measured cases on GaN and SiC, ten of this method's conduction edges were within about 0.8 eV, as often high as low. MgO's was about 3 eV too low, and that of an oxide of Al and Ti 1.5 eV too high. So a change in the barrier for electrons between insulators was no better than predicting none.", "caveats": ["By our own rule, a cell is partly crystallised if its cations' strongest Bragg peak is over half a perfect crystal's. Glassy ones have 0.15 to 0.4 of it, and some lie between.", "The hybrid's gaps of these glasses can miss those of real films by about 2 eV either way. Silica's is 9.9 eV against a measured 8.9 (Afanas'ev and Stesmans, 2000), and MgO's barriers on GaN are 2.3 eV for holes and 0.1 for electrons, against a measured 1.2 and 2.8 (Supardan and colleagues, 2019)."], "quench_ps": 13.8, "partly_crystallised": false, "strongest_bragg_peak_of_the_cations": 0.306, "barriers_ev": {"electrons": 1.81, "holes": 0.661}, "r2scan_gap_at_one_k_point_ev": 2.086, "largest_force_left_ev_angstrom": 0.118, "structure_from_learned_potential": {"lattice_angstrom": [[9.567, 5.524, 0.0], [-9.567, 5.524, 0.0], [0.0, 0.0, 50.077]], "sites_fractional": [["Ga", 0.9961, 0.4957, 0.5617], ["Ga", 0.1678, 0.835, 0.5601], ["Ga", 0.0056, 0.001, 0.5638], ["Ga", 0.1646, 0.3307, 0.5596], ["Ga", 0.3327, 0.6681, 0.5587], ["Ga", 0.3548, 0.1742, 0.5584], ["Ga", 0.4933, 0.4992, 0.5574], ["Ga", 0.6682, 0.8358, 0.5619], ["Ga", 0.5032, 0.0024, 0.5607], ["Ga", 0.6437, 0.3193, 0.5589], ["Ga", 0.826, 0.6578, 0.5597], ["Ga", 0.8298, 0.1709, 0.5615], ["N", 0.1627, 0.6654, 0.5477], ["N", 0.3346, 0.9985, 0.5471], ["N", 0.1756, 0.167, 0.5492], ["N", 0.3274, 0.5006, 0.5467], ["N", 0.5015, 0.8335, 0.5478], ["N", 0.4996, 0.3435, 0.5431], ["N", 0.6648, 0.6685, 0.5473], ["N", 0.837, 0.0028, 0.5497], ["N", 0.6627, 0.1644, 0.5464], ["N", 0.8252, 0.4887, 0.5491], ["N", 0.9965, 0.8288, 0.549], ["N", 0.9994, 0.3328, 0.5474], ["Ga", 0.1657, 0.6662, 0.5085], ["Ga", 0.3338, 0.9995, 0.5082], ["Ga", 0.1677, 0.1663, 0.5092], ["Ga", 0.3322, 0.4998, 0.5078], ["Ga", 0.501, 0.8338, 0.5086], ["Ga", 0.5002, 0.3344, 0.5059], ["Ga", 0.6666, 0.6675, 0.5084], ["Ga", 0.8341, 0.0005, 0.5098], ["Ga", 0.6665, 0.1661, 0.5081], ["Ga", 0.8324, 0.498, 0.509], ["Ga", 0.9996, 0.8334, 0.5092], ["Ga", 0.9995, 0.3333, 0.5086], ["N", 0.0, 0.5, 0.4956], ["N", 0.1667, 0.8333, 0.4956], ["N", 0.0, 0.0, 0.4956], ["N", 0.1667, 0.3333, 0.4956], ["N", 0.3333, 0.6667, 0.4956], ["N", 0.3333, 0.1667, 0.4956], ["N", 0.5, 0.5, 0.4956], ["N", 0.6667, 0.8333, 0.4956], ["N", 0.5, 0.0, 0.4956], ["N", 0.6667, 0.3333, 0.4956], ["N", 0.8333, 0.6667, 0.4956], ["N", 0.8333, 0.1667, 0.4956], ["Ga", 0.0, 0.5, 0.4566], ["Ga", 0.1667, 0.8333, 0.4566], ["Ga", 0.0, 0.0, 0.4566], ["Ga", 0.1667, 0.3333, 0.4566], ["Ga", 0.3333, 0.6667, 0.4566], ["Ga", 0.3333, 0.1667, 0.4566], ["Ga", 0.5, 0.5, 0.4566], ["Ga", 0.6667, 0.8333, 0.4566], ["Ga", 0.5, 0.0, 0.4566], ["Ga", 0.6667, 0.3333, 0.4566], ["Ga", 0.8333, 0.6667, 0.4566], ["Ga", 0.8333, 0.1667, 0.4566], ["N", 0.1667, 0.6667, 0.4438], ["N", 0.3333, 1.0, 0.4438], ["N", 0.1667, 0.1667, 0.4438], ["N", 0.3333, 0.5, 0.4438], ["N", 0.5, 0.8333, 0.4438], ["N", 0.5, 0.3333, 0.4438], ["N", 0.6667, 0.6667, 0.4438], ["N", 0.8333, 1.0, 0.4438], ["N", 0.6667, 0.1667, 0.4438], ["N", 0.8333, 0.5, 0.4438], ["N", 0.0, 0.8333, 0.4438], ["N", 1.0, 0.3333, 0.4438], ["Ga", 0.1667, 0.6667, 0.4047], ["Ga", 0.3333, 1.0, 0.4047], ["Ga", 0.1667, 0.1667, 0.4047], ["Ga", 0.3333, 0.5, 0.4047], ["Ga", 0.5, 0.8333, 0.4047], ["Ga", 0.5, 0.3333, 0.4047], ["Ga", 0.6667, 0.6667, 0.4047], ["Ga", 0.8333, 1.0, 0.4047], ["Ga", 0.6667, 0.1667, 0.4047], ["Ga", 0.8333, 0.5, 0.4047], ["Ga", 0.0, 0.8333, 0.4047], ["Ga", 1.0, 0.3333, 0.4047], ["N", 0.0, 0.5, 0.3919], ["N", 0.1667, 0.8333, 0.3919], ["N", 0.0, 0.0, 0.3919], ["N", 0.1667, 0.3333, 0.3919], ["N", 0.3333, 0.6667, 0.3919], ["N", 0.3333, 0.1667, 0.3919], ["N", 0.5, 0.5, 0.3919], ["N", 0.6667, 0.8333, 0.3919], ["N", 0.5, 0.0, 0.3919], ["N", 0.6667, 0.3333, 0.3919], ["N", 0.8333, 0.6667, 0.3919], ["N", 0.8333, 0.1667, 0.3919], ["Ga", 0.0, 0.5, 0.3528], ["Ga", 0.1667, 0.8333, 0.3528], ["Ga", 0.0, 0.0, 0.3528], ["Ga", 0.1667, 0.3333, 0.3528], ["Ga", 0.3333, 0.6667, 0.3528], ["Ga", 0.3333, 0.1667, 0.3528], ["Ga", 0.5, 0.5, 0.3528], ["Ga", 0.6667, 0.8333, 0.3528], ["Ga", 0.5, 0.0, 0.3528], ["Ga", 0.6667, 0.3333, 0.3528], ["Ga", 0.8333, 0.6667, 0.3528], ["Ga", 0.8333, 0.1667, 0.3528], ["N", 0.1667, 0.6667, 0.3401], ["N", 0.3333, 1.0, 0.3401], ["N", 0.1667, 0.1667, 0.3401], ["N", 0.3333, 0.5, 0.3401], ["N", 0.5, 0.8333, 0.3401], ["N", 0.5, 0.3333, 0.3401], ["N", 0.6667, 0.6667, 0.3401], ["N", 0.8333, 1.0, 0.3401], ["N", 0.6667, 0.1667, 0.3401], ["N", 0.8333, 0.5, 0.3401], ["N", 0.0, 0.8333, 0.3401], ["N", 1.0, 0.3333, 0.3401], ["H", 0.3333, 1.0, 0.3197], ["H", 0.1667, 0.1667, 0.3197], ["H", 0.3333, 0.5, 0.3197], ["H", 0.5, 0.8333, 0.3197], ["H", 0.6667, 0.6667, 0.3197], ["H", 0.6667, 0.1667, 0.3197], ["H", 0.8333, 0.5, 0.3197], ["H", 0.0, 0.8333, 0.3197], ["H", 1.0, 0.3333, 0.3197], ["Ga", 0.9989, 0.4996, 0.0021], ["Ga", 0.1664, 0.838, 0.9988], ["Ga", 0.999, 0.0005, 0.9999], ["Ga", 0.1635, 0.3316, 0.0019], ["Ga", 0.3312, 0.6684, 1.0], ["Ga", 0.3363, 0.1741, 0.0006], ["Ga", 0.5029, 0.5044, 0.0003], ["Ga", 0.6692, 0.833, 0.9975], ["Ga", 0.5004, 0.0014, 0.0081], ["Ga", 0.6667, 0.3371, 0.0002], ["Ga", 0.8389, 0.6659, 0.9966], ["Ga", 0.8344, 0.1652, 0.9989], ["N", 0.1666, 0.6715, 0.0122], ["N", 0.3337, 0.0037, 0.0132], ["N", 0.1668, 0.1667, 0.0134], ["N", 0.3334, 0.5026, 0.013], ["N", 0.4997, 0.8328, 0.0126], ["N", 0.5019, 0.3372, 0.013], ["N", 0.6713, 0.6685, 0.0117], ["N", 0.8331, 0.0007, 0.0122], ["N", 0.6684, 0.1688, 0.0129], ["N", 0.8322, 0.5, 0.0135], ["N", 0.0011, 0.8351, 0.0124], ["N", 0.9974, 0.3307, 0.0138], ["Ga", 0.1668, 0.6678, 0.0516], ["Ga", 0.3309, 0.0001, 0.0527], ["Ga", 0.166, 0.1661, 0.0521], ["Ga", 0.3336, 0.5002, 0.0519], ["Ga", 0.5005, 0.8308, 0.0524], ["Ga", 0.5005, 0.3342, 0.052], ["Ga", 0.6685, 0.6672, 0.0509], ["Ga", 0.8334, 0.0, 0.0513], ["Ga", 0.6697, 0.1695, 0.0526], ["Ga", 0.8331, 0.5012, 0.0518], ["Ga", 0.9993, 0.8329, 0.0512], ["Ga", 0.9995, 0.3327, 0.0523], ["N", 0.0, 0.5, 0.0646], ["N", 0.1667, 0.8333, 0.0646], ["N", 0.0, 0.0, 0.0646], ["N", 0.1667, 0.3333, 0.0646], ["N", 0.3333, 0.6667, 0.0646], ["N", 0.3333, 0.1667, 0.0646], ["N", 0.5, 0.5, 0.0646], ["N", 0.6667, 0.8333, 0.0646], ["N", 0.5, 0.0, 0.0646], ["N", 0.6667, 0.3333, 0.0646], ["N", 0.8333, 0.6667, 0.0646], ["N", 0.8333, 0.1667, 0.0646], ["Ga", 0.0, 0.5, 0.1037], ["Ga", 0.1667, 0.8333, 0.1037], ["Ga", 0.0, 0.0, 0.1037], ["Ga", 0.1667, 0.3333, 0.1037], ["Ga", 0.3333, 0.6667, 0.1037], ["Ga", 0.3333, 0.1667, 0.1037], ["Ga", 0.5, 0.5, 0.1037], ["Ga", 0.6667, 0.8333, 0.1037], ["Ga", 0.5, 0.0, 0.1037], ["Ga", 0.6667, 0.3333, 0.1037], ["Ga", 0.8333, 0.6667, 0.1037], ["Ga", 0.8333, 0.1667, 0.1037], ["N", 0.1667, 0.6667, 0.1165], ["N", 0.3333, 1.0, 0.1165], ["N", 0.1667, 0.1667, 0.1165], ["N", 0.3333, 0.5, 0.1165], ["N", 0.5, 0.8333, 0.1165], ["N", 0.5, 0.3333, 0.1165], ["N", 0.6667, 0.6667, 0.1165], ["N", 0.8333, 1.0, 0.1165], ["N", 0.6667, 0.1667, 0.1165], ["N", 0.8333, 0.5, 0.1165], ["N", 0.0, 0.8333, 0.1165], ["N", 1.0, 0.3333, 0.1165], ["Ga", 0.1667, 0.6667, 0.1556], ["Ga", 0.3333, 1.0, 0.1556], ["Ga", 0.1667, 0.1667, 0.1556], ["Ga", 0.3333, 0.5, 0.1556], ["Ga", 0.5, 0.8333, 0.1556], ["Ga", 0.5, 0.3333, 0.1556], ["Ga", 0.6667, 0.6667, 0.1556], ["Ga", 0.8333, 1.0, 0.1556], ["Ga", 0.6667, 0.1667, 0.1556], ["Ga", 0.8333, 0.5, 0.1556], ["Ga", 0.0, 0.8333, 0.1556], ["Ga", 1.0, 0.3333, 0.1556], ["N", 0.0, 0.5, 0.1684], ["N", 0.1667, 0.8333, 0.1684], ["N", 0.0, 0.0, 0.1684], ["N", 0.1667, 0.3333, 0.1684], ["N", 0.3333, 0.6667, 0.1684], ["N", 0.3333, 0.1667, 0.1684], ["N", 0.5, 0.5, 0.1684], ["N", 0.6667, 0.8333, 0.1684], ["N", 0.5, 0.0, 0.1684], ["N", 0.6667, 0.3333, 0.1684], ["N", 0.8333, 0.6667, 0.1684], ["N", 0.8333, 0.1667, 0.1684], ["Ga", 0.0, 0.5, 0.2075], ["Ga", 0.1667, 0.8333, 0.2075], ["Ga", 0.0, 0.0, 0.2075], ["Ga", 0.1667, 0.3333, 0.2075], ["Ga", 0.3333, 0.6667, 0.2075], ["Ga", 0.3333, 0.1667, 0.2075], ["Ga", 0.5, 0.5, 0.2075], ["Ga", 0.6667, 0.8333, 0.2075], ["Ga", 0.5, 0.0, 0.2075], ["Ga", 0.6667, 0.3333, 0.2075], ["Ga", 0.8333, 0.6667, 0.2075], ["Ga", 0.8333, 0.1667, 0.2075], ["N", 0.1667, 0.6667, 0.2202], ["N", 0.3333, 1.0, 0.2202], ["N", 0.1667, 0.1667, 0.2202], ["N", 0.3333, 0.5, 0.2202], ["N", 0.5, 0.8333, 0.2202], ["N", 0.5, 0.3333, 0.2202], ["N", 0.6667, 0.6667, 0.2202], ["N", 0.8333, 1.0, 0.2202], ["N", 0.6667, 0.1667, 0.2202], ["N", 0.8333, 0.5, 0.2202], ["N", 0.0, 0.8333, 0.2202], ["N", 1.0, 0.3333, 0.2202], ["H", 0.3333, 1.0, 0.2406], ["H", 0.1667, 0.1667, 0.2406], ["H", 0.3333, 0.5, 0.2406], ["H", 0.5, 0.8333, 0.2406], ["H", 0.6667, 0.6667, 0.2406], ["H", 0.6667, 0.1667, 0.2406], ["H", 0.8333, 0.5, 0.2406], ["H", 0.0, 0.8333, 0.2406], ["H", 1.0, 0.3333, 0.2406], ["O", 0.0312, 0.006, 0.5996], ["Ti", 0.0432, 0.6757, 0.8107], ["O", 0.504, 0.9773, 0.5976], ["Ba", 0.6397, 0.488, 0.6883], ["O", 0.753, 0.2805, 0.768], ["Ba", 0.3232, 0.2462, 0.6231], ["O", 0.7713, 0.9938, 0.903], ["O", 0.3239, 0.6693, 0.5977], ["O", 0.9867, 0.4766, 0.9659], ["O", 0.2903, 0.4453, 0.9165], ["O", 0.1754, 0.4822, 0.6462], ["O", 0.0225, 0.1967, 0.7555], ["Ti", 0.6037, 0.276, 0.7508], ["O", 0.0636, 0.3423, 0.8652], ["O", 0.4807, 0.2754, 0.6615], ["O", 0.8668, 0.6314, 0.8193], ["Ti", 0.759, 0.0025, 0.8673], ["Ti", 0.3483, 0.8432, 0.6119], ["O", 0.0419, 0.9517, 0.7666], ["O", 0.9276, 0.9878, 0.7139], ["O", 0.0861, 0.8697, 0.679], ["Ti", 0.5784, 0.8204, 0.7844], ["O", 0.1956, 0.8793, 0.9621], ["O", 0.5707, 0.806, 0.7471], ["O", 0.7226, 0.1534, 0.8596], ["Ti", 0.3924, 0.5875, 0.8912], ["O", 0.9069, 0.9916, 0.8536], ["O", 0.0238, 0.4045, 0.7022], ["Ba", 0.8946, 0.4689, 0.8683], ["O", 0.6588, 0.804, 0.5991], ["O", 0.1264, 0.1427, 0.6652], ["O", 0.2341, 0.156, 0.7254], ["O", 0.8581, 0.4782, 0.6657], ["Ti", 0.8496, 0.3395, 0.6868], ["Ba", 0.6947, 0.2906, 0.6261], ["Ti", 0.414, 0.689, 0.7257], ["O", 0.3338, 0.1784, 0.9637], ["O", 0.4767, 0.4964, 0.9634], ["Ti", 0.0631, 0.0734, 0.7404], ["O", 0.7376, 0.3262, 0.7138], ["Ba", 0.9861, 0.0831, 0.8056], ["Ti", 0.1699, 0.4987, 0.6118], ["O", 0.4781, 0.2183, 0.7794], ["O", 0.6111, 0.8511, 0.8541], ["O", 0.164, 0.8502, 0.8198], ["O", 0.8682, 0.6651, 0.9615], ["Ti", 0.3197, 0.4937, 0.9521], ["O", 0.6222, 0.3554, 0.872], ["Ba", 0.1401, 0.6601, 0.6788], ["Ti", 0.1742, 0.4401, 0.8393], ["Ba", 0.0306, 0.4395, 0.7549], ["O", 0.9859, 0.7138, 0.8886], ["O", 0.3563, 0.7231, 0.8989], ["Ti", 0.5713, 0.1726, 0.8748], ["O", 0.2988, 0.5227, 0.7412], ["O", 0.7855, 0.6201, 0.5963], ["O", 0.1792, 0.3406, 0.8116], ["Ba", 0.5412, 0.9234, 0.9319], ["O", 0.3548, 0.8498, 0.6472], ["O", 0.1692, 0.06, 0.9148], ["O", 0.3227, 0.6546, 0.9626], ["O", 0.4965, 0.226, 0.5871], ["Ba", 0.3594, 0.8071, 0.8462], ["O", 0.8267, 0.1792, 0.9618], ["O", 0.8121, 0.2011, 0.596], ["O", 0.4255, 0.0632, 0.8537], ["O", 0.5644, 0.6224, 0.8975], ["Ba", 0.2342, 0.3692, 0.6937], ["O", 0.6642, 0.8419, 0.9622], ["Ba", 0.0942, 0.6678, 0.9297], ["Ti", 0.0056, 0.9776, 0.6809], ["O", 0.8812, 0.3749, 0.9164], ["Ba", 0.7968, 0.783, 0.9288], ["Ba", 0.114, 0.9422, 0.8672], ["O", 0.0228, 0.5121, 0.599], ["Ba", 0.0175, 0.2127, 0.9177], ["O", 0.4758, 0.4851, 0.5945], ["Ba", 0.3702, 0.0615, 0.6908], ["Ba", 0.743, 0.0764, 0.7351], ["Ba", 0.8067, 0.6759, 0.7681], ["Ba", 0.6606, 0.6446, 0.8467], ["O", 0.4699, 0.6417, 0.6953], ["O", 0.8633, 0.9053, 0.6579], ["O", 0.7746, 0.1761, 0.6675], ["Ti", 0.1802, 0.0309, 0.9491], ["O", 0.3553, 0.5482, 0.8546], ["O", 0.107, 0.5624, 0.8285], ["O", 0.043, 0.665, 0.7747], ["O", 0.5289, 0.1277, 0.9091], ["O", 0.6257, 0.6196, 0.6433], ["Ti", 0.8312, 0.3392, 0.9502], ["Ba", 0.6155, 0.1359, 0.8095], ["Ba", 0.9831, 0.7911, 0.6269], ["O", 0.6699, 0.3297, 0.9632], ["O", 0.7351, 0.9869, 0.7879], ["Ba", 0.5978, 0.8285, 0.6584], ["O", 0.5094, 0.1027, 0.7344], ["O", 0.1633, 0.3439, 0.597], ["Ba", 0.2859, 0.9381, 0.7658], ["O", 0.5899, 0.6686, 0.7961], ["O", 0.4464, 0.8587, 0.796], ["O", 0.3192, 0.7771, 0.7174], ["O", 0.0197, 0.0146, 0.9628], ["Ba", 0.9363, 0.1343, 0.6285], ["Ti", 0.6324, 0.6314, 0.6086], ["Ba", 0.5133, 0.3438, 0.9245], ["O", 0.1682, 0.343, 0.9649], ["O", 0.2007, 0.8508, 0.5973], ["O", 0.608, 0.4465, 0.744], ["Ba", 0.3865, 0.3973, 0.7745]]}, "structure_after_r2scan": {"lattice_angstrom": [[9.567, 5.524, 0.0], [-9.567, 5.524, 0.0], [0.0, 0.0, 50.077]], "sites_fractional": [["Ga", 0.9968, 0.4954, 0.5615], ["Ga", 0.1688, 0.8343, 0.5601], ["Ga", 0.0064, 0.0002, 0.5639], ["Ga", 0.1651, 0.3301, 0.5592], ["Ga", 0.3331, 0.6672, 0.5589], ["Ga", 0.3543, 0.1735, 0.5587], ["Ga", 0.4944, 0.4992, 0.5576], ["Ga", 0.6686, 0.8352, 0.5621], ["Ga", 0.5034, 0.0021, 0.5609], ["Ga", 0.6439, 0.3199, 0.559], ["Ga", 0.8266, 0.6581, 0.56], ["Ga", 0.8309, 0.1693, 0.5618], ["N", 0.1638, 0.6649, 0.5476], ["N", 0.3355, 0.9985, 0.5471], ["N", 0.1758, 0.1664, 0.549], ["N", 0.3286, 0.5005, 0.5467], ["N", 0.5017, 0.8331, 0.548], ["N", 0.4994, 0.3427, 0.5432], ["N", 0.6654, 0.6681, 0.5473], ["N", 0.8374, 0.0015, 0.5495], ["N", 0.6637, 0.1648, 0.5467], ["N", 0.8256, 0.489, 0.5491], ["N", 0.9975, 0.828, 0.549], ["N", 0.9996, 0.3323, 0.5473], ["Ga", 0.1659, 0.6662, 0.5086], ["Ga", 0.334, 0.9996, 0.5083], ["Ga", 0.1678, 0.1662, 0.5092], ["Ga", 0.3325, 0.4999, 0.5079], ["Ga", 0.501, 0.8338, 0.5088], ["Ga", 0.5001, 0.3345, 0.5061], ["Ga", 0.6667, 0.6676, 0.5085], ["Ga", 0.8341, 0.0003, 0.5099], ["Ga", 0.6666, 0.1661, 0.5083], ["Ga", 0.8323, 0.4981, 0.5091], ["Ga", 0.9996, 0.8332, 0.5093], ["Ga", 0.9994, 0.3331, 0.5087], ["N", 0.0, 0.5, 0.4956], ["N", 0.1667, 0.8333, 0.4956], ["N", 0.0, 0.0, 0.4956], ["N", 0.1667, 0.3333, 0.4956], ["N", 0.3333, 0.6667, 0.4956], ["N", 0.3333, 0.1667, 0.4956], ["N", 0.5, 0.5, 0.4956], ["N", 0.6667, 0.8333, 0.4956], ["N", 0.5, 0.0, 0.4956], ["N", 0.6667, 0.3333, 0.4956], ["N", 0.8333, 0.6667, 0.4956], ["N", 0.8333, 0.1667, 0.4956], ["Ga", 0.0, 0.5, 0.4566], ["Ga", 0.1667, 0.8333, 0.4566], ["Ga", 0.0, 0.0, 0.4566], ["Ga", 0.1667, 0.3333, 0.4566], ["Ga", 0.3333, 0.6667, 0.4566], ["Ga", 0.3333, 0.1667, 0.4566], ["Ga", 0.5, 0.5, 0.4566], ["Ga", 0.6667, 0.8333, 0.4566], ["Ga", 0.5, 0.0, 0.4566], ["Ga", 0.6667, 0.3333, 0.4566], ["Ga", 0.8333, 0.6667, 0.4566], ["Ga", 0.8333, 0.1667, 0.4566], ["N", 0.1667, 0.6667, 0.4438], ["N", 0.3333, 1.0, 0.4438], ["N", 0.1667, 0.1667, 0.4438], ["N", 0.3333, 0.5, 0.4438], ["N", 0.5, 0.8333, 0.4438], ["N", 0.5, 0.3333, 0.4438], ["N", 0.6667, 0.6667, 0.4438], ["N", 0.8333, 1.0, 0.4438], ["N", 0.6667, 0.1667, 0.4438], ["N", 0.8333, 0.5, 0.4438], ["N", 0.0, 0.8333, 0.4438], ["N", 1.0, 0.3333, 0.4438], ["Ga", 0.1667, 0.6667, 0.4047], ["Ga", 0.3333, 1.0, 0.4047], ["Ga", 0.1667, 0.1667, 0.4047], ["Ga", 0.3333, 0.5, 0.4047], ["Ga", 0.5, 0.8333, 0.4047], ["Ga", 0.5, 0.3333, 0.4047], ["Ga", 0.6667, 0.6667, 0.4047], ["Ga", 0.8333, 1.0, 0.4047], ["Ga", 0.6667, 0.1667, 0.4047], ["Ga", 0.8333, 0.5, 0.4047], ["Ga", 0.0, 0.8333, 0.4047], ["Ga", 1.0, 0.3333, 0.4047], ["N", 0.0, 0.5, 0.3919], ["N", 0.1667, 0.8333, 0.3919], ["N", 0.0, 0.0, 0.3919], ["N", 0.1667, 0.3333, 0.3919], ["N", 0.3333, 0.6667, 0.3919], ["N", 0.3333, 0.1667, 0.3919], ["N", 0.5, 0.5, 0.3919], ["N", 0.6667, 0.8333, 0.3919], ["N", 0.5, 0.0, 0.3919], ["N", 0.6667, 0.3333, 0.3919], ["N", 0.8333, 0.6667, 0.3919], ["N", 0.8333, 0.1667, 0.3919], ["Ga", 0.0, 0.5, 0.3528], ["Ga", 0.1667, 0.8333, 0.3528], ["Ga", 0.0, 0.0, 0.3528], ["Ga", 0.1667, 0.3333, 0.3528], ["Ga", 0.3333, 0.6667, 0.3528], ["Ga", 0.3333, 0.1667, 0.3528], ["Ga", 0.5, 0.5, 0.3528], ["Ga", 0.6667, 0.8333, 0.3528], ["Ga", 0.5, 0.0, 0.3528], ["Ga", 0.6667, 0.3333, 0.3528], ["Ga", 0.8333, 0.6667, 0.3528], ["Ga", 0.8333, 0.1667, 0.3528], ["N", 0.1667, 0.6667, 0.3401], ["N", 0.3333, 1.0, 0.3401], ["N", 0.1667, 0.1667, 0.3401], ["N", 0.3333, 0.5, 0.3401], ["N", 0.5, 0.8333, 0.3401], ["N", 0.5, 0.3333, 0.3401], ["N", 0.6667, 0.6667, 0.3401], ["N", 0.8333, 1.0, 0.3401], ["N", 0.6667, 0.1667, 0.3401], ["N", 0.8333, 0.5, 0.3401], ["N", 0.0, 0.8333, 0.3401], ["N", 1.0, 0.3333, 0.3401], ["H", 0.3333, 1.0, 0.3197], ["H", 0.1667, 0.1667, 0.3197], ["H", 0.3333, 0.5, 0.3197], ["H", 0.5, 0.8333, 0.3197], ["H", 0.6667, 0.6667, 0.3197], ["H", 0.6667, 0.1667, 0.3197], ["H", 0.8333, 0.5, 0.3197], ["H", 0.0, 0.8333, 0.3197], ["H", 1.0, 0.3333, 0.3197], ["Ga", 0.999, 0.4993, 0.0019], ["Ga", 0.1663, 0.8363, 0.9988], ["Ga", 0.0004, 0.0004, 0.9997], ["Ga", 0.1645, 0.332, 0.0017], ["Ga", 0.3319, 0.6675, 0.9997], ["Ga", 0.3365, 0.1734, 0.0002], ["Ga", 0.5037, 0.504, 0.0002], ["Ga", 0.6709, 0.8326, 0.9971], ["Ga", 0.5008, 0.0015, 0.0076], ["Ga", 0.6677, 0.3371, 0.9997], ["Ga", 0.8387, 0.6659, 0.9967], ["Ga", 0.8355, 0.1651, 0.9991], ["N", 0.1674, 0.6706, 0.0122], ["N", 0.3339, 0.0033, 0.0131], ["N", 0.168, 0.1672, 0.0133], ["N", 0.3343, 0.5023, 0.0131], ["N", 0.5008, 0.8329, 0.0123], ["N", 0.5025, 0.3364, 0.0128], ["N", 0.6713, 0.668, 0.0119], ["N", 0.8343, 0.0004, 0.0122], ["N", 0.6693, 0.1688, 0.0128], ["N", 0.8326, 0.4996, 0.0134], ["N", 0.002, 0.8351, 0.0125], ["N", 0.9986, 0.3311, 0.0137], ["Ga", 0.1668, 0.6676, 0.0515], ["Ga", 0.3309, 0.0001, 0.0525], ["Ga", 0.1661, 0.1663, 0.0519], ["Ga", 0.3337, 0.5001, 0.0518], ["Ga", 0.5007, 0.8309, 0.0521], ["Ga", 0.5006, 0.3342, 0.0517], ["Ga", 0.6684, 0.6671, 0.0508], ["Ga", 0.8336, 0.9999, 0.0512], ["Ga", 0.6696, 0.1696, 0.0524], ["Ga", 0.833, 0.5011, 0.0517], ["Ga", 0.9993, 0.8328, 0.0511], ["Ga", 0.9997, 0.3328, 0.0521], ["N", 0.0, 0.5, 0.0646], ["N", 0.1667, 0.8333, 0.0646], ["N", 0.0, 0.0, 0.0646], ["N", 0.1667, 0.3333, 0.0646], ["N", 0.3333, 0.6667, 0.0646], ["N", 0.3333, 0.1667, 0.0646], ["N", 0.5, 0.5, 0.0646], ["N", 0.6667, 0.8333, 0.0646], ["N", 0.5, 0.0, 0.0646], ["N", 0.6667, 0.3333, 0.0646], ["N", 0.8333, 0.6667, 0.0646], ["N", 0.8333, 0.1667, 0.0646], ["Ga", 0.0, 0.5, 0.1037], ["Ga", 0.1667, 0.8333, 0.1037], ["Ga", 0.0, 0.0, 0.1037], ["Ga", 0.1667, 0.3333, 0.1037], ["Ga", 0.3333, 0.6667, 0.1037], ["Ga", 0.3333, 0.1667, 0.1037], ["Ga", 0.5, 0.5, 0.1037], ["Ga", 0.6667, 0.8333, 0.1037], ["Ga", 0.5, 0.0, 0.1037], ["Ga", 0.6667, 0.3333, 0.1037], ["Ga", 0.8333, 0.6667, 0.1037], ["Ga", 0.8333, 0.1667, 0.1037], ["N", 0.1667, 0.6667, 0.1165], ["N", 0.3333, 1.0, 0.1165], ["N", 0.1667, 0.1667, 0.1165], ["N", 0.3333, 0.5, 0.1165], ["N", 0.5, 0.8333, 0.1165], ["N", 0.5, 0.3333, 0.1165], ["N", 0.6667, 0.6667, 0.1165], ["N", 0.8333, 1.0, 0.1165], ["N", 0.6667, 0.1667, 0.1165], ["N", 0.8333, 0.5, 0.1165], ["N", 0.0, 0.8333, 0.1165], ["N", 1.0, 0.3333, 0.1165], ["Ga", 0.1667, 0.6667, 0.1556], ["Ga", 0.3333, 1.0, 0.1556], ["Ga", 0.1667, 0.1667, 0.1556], ["Ga", 0.3333, 0.5, 0.1556], ["Ga", 0.5, 0.8333, 0.1556], ["Ga", 0.5, 0.3333, 0.1556], ["Ga", 0.6667, 0.6667, 0.1556], ["Ga", 0.8333, 1.0, 0.1556], ["Ga", 0.6667, 0.1667, 0.1556], ["Ga", 0.8333, 0.5, 0.1556], ["Ga", 0.0, 0.8333, 0.1556], ["Ga", 1.0, 0.3333, 0.1556], ["N", 0.0, 0.5, 0.1684], ["N", 0.1667, 0.8333, 0.1684], ["N", 0.0, 0.0, 0.1684], ["N", 0.1667, 0.3333, 0.1684], ["N", 0.3333, 0.6667, 0.1684], ["N", 0.3333, 0.1667, 0.1684], ["N", 0.5, 0.5, 0.1684], ["N", 0.6667, 0.8333, 0.1684], ["N", 0.5, 0.0, 0.1684], ["N", 0.6667, 0.3333, 0.1684], ["N", 0.8333, 0.6667, 0.1684], ["N", 0.8333, 0.1667, 0.1684], ["Ga", 0.0, 0.5, 0.2075], ["Ga", 0.1667, 0.8333, 0.2075], ["Ga", 0.0, 0.0, 0.2075], ["Ga", 0.1667, 0.3333, 0.2075], ["Ga", 0.3333, 0.6667, 0.2075], ["Ga", 0.3333, 0.1667, 0.2075], ["Ga", 0.5, 0.5, 0.2075], ["Ga", 0.6667, 0.8333, 0.2075], ["Ga", 0.5, 0.0, 0.2075], ["Ga", 0.6667, 0.3333, 0.2075], ["Ga", 0.8333, 0.6667, 0.2075], ["Ga", 0.8333, 0.1667, 0.2075], ["N", 0.1667, 0.6667, 0.2202], ["N", 0.3333, 1.0, 0.2202], ["N", 0.1667, 0.1667, 0.2202], ["N", 0.3333, 0.5, 0.2202], ["N", 0.5, 0.8333, 0.2202], ["N", 0.5, 0.3333, 0.2202], ["N", 0.6667, 0.6667, 0.2202], ["N", 0.8333, 1.0, 0.2202], ["N", 0.6667, 0.1667, 0.2202], ["N", 0.8333, 0.5, 0.2202], ["N", 0.0, 0.8333, 0.2202], ["N", 1.0, 0.3333, 0.2202], ["H", 0.3333, 1.0, 0.2406], ["H", 0.1667, 0.1667, 0.2406], ["H", 0.3333, 0.5, 0.2406], ["H", 0.5, 0.8333, 0.2406], ["H", 0.6667, 0.6667, 0.2406], ["H", 0.6667, 0.1667, 0.2406], ["H", 0.8333, 0.5, 0.2406], ["H", 0.0, 0.8333, 0.2406], ["H", 1.0, 0.3333, 0.2406], ["O", 0.0354, 0.0047, 0.5995], ["Ti", 0.039, 0.6612, 0.8116], ["O", 0.5048, 0.9773, 0.5978], ["Ba", 0.6543, 0.485, 0.6878], ["O", 0.7566, 0.2745, 0.7665], ["Ba", 0.3304, 0.2529, 0.6237], ["O", 0.7817, 0.9933, 0.903], ["O", 0.3236, 0.6657, 0.5978], ["O", 0.9878, 0.4769, 0.9658], ["O", 0.2935, 0.4383, 0.9162], ["O", 0.1679, 0.4671, 0.6457], ["O", 0.0228, 0.1852, 0.7549], ["Ti", 0.6056, 0.2672, 0.7495], ["O", 0.0555, 0.3176, 0.8637], ["O", 0.4886, 0.2761, 0.6612], ["O", 0.8617, 0.6134, 0.8198], ["Ti", 0.7572, 0.994, 0.8675], ["Ti", 0.3502, 0.8401, 0.6119], ["O", 0.0389, 0.939, 0.7668], ["O", 0.9264, 0.9722, 0.7138], ["O", 0.0877, 0.8586, 0.6788], ["Ti", 0.5803, 0.8152, 0.7835], ["O", 0.1937, 0.8716, 0.9622], ["O", 0.5643, 0.8017, 0.7461], ["O", 0.7174, 0.1428, 0.8594], ["Ti", 0.3964, 0.5816, 0.8911], ["O", 0.8873, 0.9594, 0.8517], ["O", 0.021, 0.3877, 0.7027], ["Ba", 0.8891, 0.4553, 0.8682], ["O", 0.6578, 0.803, 0.5991], ["O", 0.1362, 0.136, 0.6657], ["O", 0.2304, 0.1382, 0.7245], ["O", 0.8636, 0.4677, 0.6652], ["Ti", 0.8507, 0.327, 0.6862], ["Ba", 0.6936, 0.2787, 0.6258], ["Ti", 0.398, 0.6831, 0.7271], ["O", 0.3342, 0.1728, 0.9634], ["O", 0.4772, 0.4926, 0.9634], ["Ti", 0.0618, 0.06, 0.7403], ["O", 0.7325, 0.3136, 0.7118], ["Ba", 0.9871, 0.0746, 0.8052], ["Ti", 0.168, 0.494, 0.6114], ["O", 0.4838, 0.2147, 0.7786], ["O", 0.6005, 0.8404, 0.8589], ["O", 0.158, 0.8366, 0.8206], ["O", 0.8653, 0.6633, 0.9617], ["Ti", 0.3227, 0.4926, 0.9516], ["O", 0.6182, 0.3442, 0.8723], ["Ba", 0.1503, 0.6516, 0.6797], ["Ti", 0.1711, 0.4264, 0.8392], ["Ba", 0.0422, 0.4351, 0.7553], ["O", 0.9866, 0.705, 0.8888], ["O", 0.3554, 0.7128, 0.9001], ["Ti", 0.5651, 0.1611, 0.8743], ["O", 0.3058, 0.5092, 0.7413], ["O", 0.7885, 0.6243, 0.5966], ["O", 0.1794, 0.3346, 0.8105], ["Ba", 0.5483, 0.9188, 0.9308], ["O", 0.3561, 0.8478, 0.6473], ["O", 0.1664, 0.0498, 0.9147], ["O", 0.3256, 0.653, 0.9625], ["O", 0.4971, 0.2262, 0.5872], ["Ba", 0.356, 0.7971, 0.8462], ["O", 0.8299, 0.1777, 0.9621], ["O", 0.8159, 0.1916, 0.5967], ["O", 0.4195, 0.054, 0.853], ["O", 0.5676, 0.614, 0.898], ["Ba", 0.2373, 0.3616, 0.6947], ["O", 0.6677, 0.8367, 0.9618], ["Ba", 0.1022, 0.6632, 0.9288], ["Ti", 0.0116, 0.9701, 0.6811], ["O", 0.8876, 0.3697, 0.9165], ["Ba", 0.8035, 0.7783, 0.9277], ["Ba", 0.113, 0.9339, 0.8668], ["O", 0.0208, 0.5078, 0.5987], ["Ba", 0.021, 0.207, 0.9184], ["O", 0.4801, 0.486, 0.5946], ["Ba", 0.3717, 0.0615, 0.6904], ["Ba", 0.7481, 0.0718, 0.7345], ["Ba", 0.8103, 0.6642, 0.7681], ["Ba", 0.6737, 0.6545, 0.8468], ["O", 0.4297, 0.6543, 0.6931], ["O", 0.8714, 0.9029, 0.6576], ["O", 0.7735, 0.1624, 0.6667], ["Ti", 0.1803, 0.0237, 0.949], ["O", 0.35, 0.5369, 0.8551], ["O", 0.104, 0.5497, 0.8295], ["O", 0.0407, 0.6518, 0.7757], ["O", 0.5234, 0.1166, 0.9087], ["O", 0.6236, 0.6207, 0.6441], ["Ti", 0.8342, 0.3369, 0.9502], ["Ba", 0.618, 0.1312, 0.8085], ["Ba", 0.989, 0.7883, 0.6271], ["O", 0.6715, 0.3273, 0.9628], ["O", 0.736, 0.9817, 0.7872], ["Ba", 0.6061, 0.8385, 0.6585], ["O", 0.5106, 0.091, 0.7338], ["O", 0.166, 0.3427, 0.5964], ["Ba", 0.2815, 0.9213, 0.7658], ["O", 0.5975, 0.6672, 0.7957], ["O", 0.4488, 0.8504, 0.7965], ["O", 0.2788, 0.7484, 0.7254], ["O", 0.0224, 0.0125, 0.9629], ["Ba", 0.9489, 0.1365, 0.6294], ["Ti", 0.6344, 0.6329, 0.6093], ["Ba", 0.5137, 0.339, 0.9237], ["O", 0.1711, 0.3436, 0.9648], ["O", 0.2024, 0.8458, 0.5971], ["O", 0.6099, 0.4386, 0.7424], ["Ba", 0.3986, 0.3957, 0.7758]]}, "definitions": "The barrier for holes is the channel's valence edge less the insulator's, and that for electrons is the insulator's conduction edge less the channel's. By our own rule, the glass's valence edge passes over one filled level for every 20 anions, which in oxides usually puts it 0.2 to 0.7 eV under the highest, and with nitrogen can put it further. Its conduction edge passes over up to as many empty levels that are spread over fewer than ten atoms.", "run_times": ["r²SCAN and HSE06 on the channel's crystal (4 atoms): 11 s on 16 vCPUs (Intel Xeon).", "melt, quench and vibrations of the glass with PET-MAD, 6 runs (96 atoms): 1,860 to 1,978 s each on 4 vCPUs (AMD EPYC).", "r²SCAN relaxation of the glass in the DFT code, 6 runs (96 atoms): 281 to 970 s each on 16 vCPUs (AMD EPYC, Intel Xeon).", "levels of the glass in the DFT code, once with HSE06 and twice with dielectric-dependent PBE0, 6 runs (96 atoms): 340 to 769 s each on 16 vCPUs (AMD EPYC, Intel Xeon).", "melt and quench of the insulator on the channel with PET-MAD, 10 runs (278 atoms): 616 to 1,080 s each on 16 vCPUs (AMD EPYC, Intel Xeon).", "r²SCAN relaxation of the stack in the DFT code, 10 runs (368 atoms): 624 to 1,357 s each on 16 vCPUs (Intel Xeon)."]}